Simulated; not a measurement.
{"formula": "CdZn7Se8", "space_group": "F-43m", "property": "point defect", "of": {"defect": "Li on Cd's site"}, "method": {"name": "DD-RSH-CAM supercell at one k-point, with the atoms held where r²SCAN left them after a search in PBEsol, and corrected for its size", "program": "VASP 6.6.1, with our DFT code for the band gap and the permittivities, and pydefect 0.10.1 for the correction", "known_error": "Four deep acceptors' levels were 0.4 to 1.2 eV deeper than measured."}, "notes": ["Charges from +1 to −1 were calculated, in a supercell of 64 atoms whose images lie 11.5 Å apart. There, at one mean-value k-point, away from Γ, VASP relaxed eight defect structures with PBEsol, and then, with r²SCAN, the best at each charge that the defect held. A relaxation stops, often at its first step in the second functional, once it is predicted to gain under 4 meV more in the first or 8 meV in the second, and that gain is counted. One that runs out of steps may have up to 50 meV left. The size correction (after Kumagai and Oba) uses a static permittivity of 9.6.", "This Li has no valence electron left to give once the defect's charge is −1, so at +1 the further holes are on the host's atoms, some of which may have formed a new bond. Only the nearest neighbours are listed, so longer bonds may be left out.", "The remaining notes are on the crystal's structure and ground state.", "The gap in r²SCAN is typically 20 to 30% too narrow, by our tests."], "caution": "Some of these results are doubtful; see the notes after them.", "values": {"host_band_gap_eV": 2.83, "stable_charges": [1, -1], "further_charges_may_be_stable": true, "transition_levels": [{"charges": "+1/-1", "above_valence_band_eV": 0.21, "below_conduction_band_eV": 2.61}]}, "structure": {"cell": {"a": 11.452}, "sites": [["Cd", "4a", 0, 0, 0], ["Zn", "4b", 0.5, 0.5, 0.5], ["Zn", "24g", 0.0007, 0.25, 0.25], ["Se", "16e", 0.3749, 0.3749, 0.3749], ["Se", "16e", 0.8692, 0.8692, 0.8692]], "relaxed_in": "r²SCAN", "starting_structure": "an ordered model of a disordered alloy, made by putting other elements into a structure from the Materials Project or the Crystallography Open Database and relaxing it with the learned potential PET-OMat"}, "ground_state": {"method": "r²SCAN", "program": "our DFT code", "energy_above_hull_meV_per_atom": 12, "magnetic_order": "none"}, "notes_on_the_results": {"notes": ["VASP then ran DD-RSH-CAM on three of the defect's structures and on the perfect cell, with the atoms held. Those are the states that were stable in r²SCAN or might become so, and the hybrid hasn't tested any other charge. The valence-band top is the perfect cell's highest level, moved by r²SCAN's step from its k-point to the true top, and the gap of 2.8 eV is DD-RSH-CAM's by our DFT code. DD-RSH-CAM's share of exact exchange falls from 100% at short range to 16% at long range, which is the inverse of the crystal's electronic permittivity, and is half way between at 0.4 Å.", "As the Fermi level rises through the gap, the defect's charge goes from +1 to −1. (+1/−1) lies 0.21 eV above the valence-band top and 2.61 eV below the conduction-band bottom. It takes more than one electron at once, but there the charge 0 lies 0.09 eV higher by a hydrogen-like estimate, so near that a negative U isn't shown.", "Counting from the valence-band top, the study from r²SCAN's energies, in HSE06's gap of 2.2 eV, has (0/−1) shallow, about 0.12 eV from the valence-band top by a hydrogen-like model.", "At a charge of −1, it has 4 Se at 2.46 Å, where Cd had 4 Se at 2.60 Å. At a charge of +1, it has 4 Se at 2.35 to 2.50 Å, where Cd had 4 Se at 2.60 Å, and lies 0.5 Å off the site, and 2 Se atoms have moved 0.9 to 1.0 Å off their sites.", "In DD-RSH-CAM some of the charge is in a band at a charge of 0, so that state is left out.", "These further numbers aren't settled. A state at a charge of 0 isn't counted, since some of the charge is in a band. If it is counted, then by DD-RSH-CAM's own states, at +1, 0 and −1, (+1/0) lies 0.09 eV above the valence-band top, and (0/−1) lies 0.34 eV above the valence-band top. The energy of so spread a hole depends on the cell. At its one k-point, the perfect crystal's highest filled level lies 0.12 eV below the valence-band top, and the hole gains up to 0.24 eV by exchange with itself.", "A charge of 0 came out stable in r²SCAN, and here its energy is only an estimate, so the level that skips it may be false."]}, "run_times": {"this_property": ["Our DFT code, r²SCAN DFPT permittivity and Born charges with their ground state (16 atoms, 4×4×4 k-mesh, 4×4×4 k-mesh for the density and further k-points of its own for the field's response): 30 s on 16 vCPUs (AMD EPYC).", "Our DFT code, RPA@r²SCAN dielectric matrix at one q-point with its ground state (16 atoms, 1 k-point, 1,566 empty bands, 150 eV screening cutoff): 35 s on 16 vCPUs (AMD EPYC).", "Our DFT code, DD-RSH-CAM single point (16 atoms, 3×3×3 k-mesh): 33 s on 16 vCPUs (AMD EPYC).", "Our DFT code, r²SCAN single point (16 atoms, 3×3×3 k-mesh): 6 s on 4 vCPUs (AMD EPYC).", "Our DFT code, HSE06 single point (16 atoms, 3×3×3 k-mesh): 28 s on 16 vCPUs (AMD EPYC).", "Our DFT code, r²SCAN single point with band energies (16 atoms, 4×4×4 k-mesh, bands at 4 k-points): 8 s on 4 vCPUs (AMD EPYC).", "Our DFT code, r²SCAN DFPT Γ-point phonons, permittivity and Born charges with their ground state (16 atoms, 4×4×4 k-mesh, 4×4×4 k-mesh for the density and further k-points of its own for the field's response): 78 s on 16 vCPUs (AMD EPYC).", "pydefect, finite-size charge corrections, 9 runs: 2 to 4 s each on 4 vCPUs (AMD EPYC), summing to 26 s.", "Its runs, timed or not, include those on the perfect crystal, and the semilocal search for the defect's structures."]}}